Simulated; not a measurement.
{"formula": "Mn2Pt3Cu", "space_group": "Pmmm", "property": "magnetic moments under pressure", "method": {"name": "r²SCAN, from cells of slightly less and more volume with the shape and atoms relaxed, at 0 K", "program": "dft", "known_error": "In our tests of r²SCAN on three strongly magnetic metals, the net moment's fall with pressure was within 12% of the measured one in two of them, but three times too small in YFe₂, and in 29 crystals whose d ln m/d ln V was 1 or more, another meta-GGA found no magnetic order in half, and typically differed by a factor of two in the rest."}, "notes": ["r²SCAN can give V, Cr or Mn moments that are too large, or that the real metal lacks, and may then make it far too soft. In one test, on ten metals in which a third or more of the atoms were of those elements and had at least 1 μB, three bulk moduli were 24 to 43% below the measured ones, and the rest within 18%.", "The values leave out spin–orbit coupling.", "The remaining notes are on the crystal's structure and ground state.", "r²SCAN can give a metal moments that are too large, or that the real one lacks, and can choose the wrong order.", "r²SCAN's large moments on Mn made several metals' volumes over 5% too large in our tests."], "caution": "The crystal's structure or ground state is in some doubt; see the notes after the results.", "structure": {"cell": {"a": 2.806, "b": 3.65, "c": 8.369}, "sites": [["Mn", "2q", 0, 0, 0.1735], ["Pt", "1f", 0.5, 0.5, 0], ["Pt", "2t", 0.5, 0.5, 0.3363], ["Cu", "1c", 0, 0, 0.5]], "relaxed_in": "r²SCAN", "starting_structure": "a calculated one from the Alexandria database"}, "values": {"log_moment_slope_with_log_volume": 0.46, "hydrostatic_bulk_modulus_GPa": 189}, "ground_state": {"method": "r²SCAN", "program": "dft", "energy_above_hull_meV_per_atom": 0, "magnetic_order": "antiferromagnetic"}, "notes_on_the_results": {"notes": ["With 2% less and more volume (steps of 0.02 in ln V), and the shape and atoms relaxed, in the same magnetic order, the pressure changes by +3.97 and −3.59 GPa, which is a bulk modulus of 189 GPa. Each 1% of volume changes a by 0.35%, b by 0.32% and c by 0.33%.", "The integral of the spin density's size, which is 1.46 μB per atom, changes by −0.94% when squeezed and by +0.90% when stretched, so d ln m/d ln V is 0.46.", "The remaining notes are on the crystal's structure and ground state.", "The crystal's relaxation began in space group P4/mmm with 6 atoms in the primitive cell, and didn't keep that symmetry.", "Against the structure on which the magnetic orders were first compared, the lowest one's relaxation strains the crystal by up to 14.9%."]}, "run_times": {"this_property": ["r²SCAN relaxation in a fixed cell, 8 runs (12 atoms, 486 k-points, spin-polarised): from 17 s (1 step) to 82 s (3 steps) on 16 vCPUs, summing to 5.0 min."]}}